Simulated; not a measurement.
{"formula": "Cs2UF6", "space_group": "Immm", "property": "electric field gradients and quadrupole couplings", "method": {"name": "r²SCAN+U (U = 1 eV on uranium)", "program": "dft", "known_error": "In our tests on 74 crystals, none a known magnet or with a U, 83 quadrupole couplings lay typically 10% from the measured ones, but small ones can be far off, and in four salts with nearly degenerate d orbitals Fe's Mössbauer splittings were mostly 1.6 to 3 times too large."}, "notes": ["The gradients are for atoms at rest. Vzz is the tensor's principal value of largest size. A coupling is the size of eQVzz/h, for the isotope's tabulated quadrupole moment Q (Stone, IAEA, INDC(NDS)-0833, 2021). A site's number counts its element's sites in the structure's order.", "Spin–orbit coupling is left out, which can move the gradients at and beside U. In our tests it moved some heavy elements' by next to nothing, and Bi's in Bi₂Se₃ by over half.", "The gradients are those of the magnetic state, whose order, uneven filling of the orbitals or slight distortion can give a site a gradient or an asymmetry that the structure's symmetry forbids. Where it makes a site's atoms differ, the largest is given. An NQR line leaves out the hyperfine field of that order, which would split it.", "The remaining notes are on the crystal's structure and ground state.", "The ground state's moments on uranium are the spins alone, without the orbital moments that spin–orbit coupling brings. The real moments on uranium, and their order, may be quite different, or they may vanish.", "In our tests on UO₂, CeO₂ and CeF₃, the gap in r²SCAN+U was about 1 to 3 eV too narrow (against the measured gaps in Chen and Kaltsoyannis, J. Phys. Chem. C 126, 11426, 2022; Lukens et al., Chemical Science, 2023; and Itoh et al., Journal of Luminescence, 2009).", "With spin–orbit coupling a gap in r²SCAN+U is usually too narrow, so it needn't be nearer the real one than the gap without.", "r²SCAN+U can choose the wrong magnetic order, or give one to a crystal that really has none."], "caution": "The crystal's structure or ground state is in some doubt; see the notes after the results.", "structure": {"cell": {"a": 4.186, "b": 6.902, "c": 13.223}, "sites": [["Cs", "4i", 0, 0, 0.3357], ["U", "2a", 0, 0, 0], ["F", "4h", 0, 0.3221, 0.5], ["F", "8l", 0, 0.2019, 0.1299]], "relaxed_in": "r²SCAN+U (U = 1 eV on uranium)", "starting_structure": "a guess, made by putting other elements into another crystal's structure, and relaxing or resizing it with learned potentials"}, "values": {"sites": {"Cs": {"Vzz_1e21_V_per_m2": -8.25, "asymmetry": 0.29, "Vzz_axis": "along b", "isotope": "133Cs", "quadrupole_coupling_size_MHz": 0.684, "highest_NQR_line_MHz": 0.145}, "U": {"Vzz_1e21_V_per_m2": null}, "F1": {"Vzz_1e21_V_per_m2": 4.31, "asymmetry": 0.46}, "F2": {"Vzz_1e21_V_per_m2": 3.21, "asymmetry": 0.3}}}, "ground_state": {"method": "r²SCAN+U", "program": "dft", "energy_above_hull_meV_per_atom": 8, "magnetic_order": "ferromagnetic", "kind_of_order_is_decided_in_this_method": false}, "notes_on_the_results": {"notes": ["In 10²¹ V/m², Vzz comes out as −19.2 (asymmetry 0.80) at U. That isn't given as a value, since the f shell may be partly filled, and this calculation can't be relied on for which of its orbitals are filled.", "The remaining notes are on the crystal's structure and ground state.", "The crystal lies 8 meV per atom above another structure of this formula, one built by analogy with a form of Rb₂UF₆, in space group Cmcm.", "The magnetic order is undecided, since the lowest states are too close to rank with confidence.", "The electrons with a U may settle in several states, and this is the lowest that a search found in this cell."]}, "run_times": {"this_property": ["r²SCAN+U single point with electric field gradients (9 atoms, 192 k-points, spin-polarised): 61 s on 4 vCPUs (Intel Xeon)."]}}